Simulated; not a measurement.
{"formula": "Sr2Pt3AuAl4", "space_group": "P-4m2", "property": "plasma frequency and Fermi velocity", "method": {"name": "r²SCAN", "program": "The DFT code and BoltzTraP2 26.3.1", "known_error": "In our tests on 28 metals, its plasma frequencies missed the measured ones by 13% in the median and were mostly too high, most of all in the magnets Fe and FeSn, at 1.7 and 2.6 times the measured."}, "notes": ["BoltzTraP2 interpolated the bands from 115 irreducible k-points. The sums over the Fermi surface are at 300 K, without spin–orbit coupling. The plasma frequency is Drude's, unscreened. All electrons are taken to have one mean free path λ, which isn't calculated. Correlations that make electrons heavier are left out."], "structure": {"cell": {"a": 4.462, "c": 10.115}, "sites": [["Sr", "2g", 0, 0.5, 0.2469], ["Pt", "1a", 0, 0, 0], ["Pt", "2g", 0, 0.5, 0.6257], ["Au", "1b", 0.5, 0.5, 0], ["Al", "1c", 0.5, 0.5, 0.5], ["Al", "1d", 0, 0, 0.5], ["Al", "2g", 0, 0.5, 0.8754]], "relaxed_in": "r²SCAN", "starting_structure": "a calculated one from the Alexandria database"}, "values": {"plasma_frequency_eV": 4.66, "rms_fermi_velocity_1e5_m_per_s": 5.79, "resistivity_times_mean_free_path_1e-16_ohm_m2": 13.8, "lowest_plasma_frequency_eV": 3.52, "highest_plasma_frequency_eV": 5.13, "resistivity_times_mean_free_path_along_best_axis_1e-16_ohm_m2": 11.0, "resistivity_times_mean_free_path_along_worst_axis_1e-16_ohm_m2": 27.7}, "ground_state": {"method": "r²SCAN", "program": "dft", "energy_above_hull_meV_per_atom": 45, "magnetic_order": "none"}, "notes_on_the_results": {"notes": ["The plasma frequency is 5.13 eV in the ab plane and 3.52 along c, with a root mean square of 4.66. On their own k-mesh, these sums have 0.50 states per eV and atom at the Fermi level.", "The resistivity times λ is 11.0 × 10⁻¹⁶ Ω m² in the ab plane and 27.7 along c, with a harmonic mean of 13.8."]}, "run_times": {"this_property": ["r²SCAN single point with band energies (10 atoms, 256 k-points, bands at 50 k-points): 28 s on 4 vCPUs (AMD EPYC).", "r²SCAN single point with band energies, 2 runs (10 atoms, 256 k-points): 14 s (bands at 115 k-points) and 22 s (bands at 320 k-points) on 16 vCPUs (AMD EPYC).", "BoltzTraP2, band interpolation and Boltzmann transport, 2 runs (10 atoms, 8 bands): 6 s (50 irreducible k-points) and 7 s (115 irreducible k-points) on 4 vCPUs (AMD EPYC).", "Together these used 12 vCPU-minutes."]}}